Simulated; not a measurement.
{"formula": "Tl2Mn(SO4)2·6H2O", "space_group": "P2_1/c", "property": "orbital make-up of the electronic states", "method": {"name": "r²SCAN+U+rVV10 (U = 1.7 eV on Mn), with Löwdin's projections of the states", "program": "our DFT code", "known_error": "In our tests on eleven compounds of Cr to Ni, VASP's U, which acts on other orbitals than our DFT code's, gave the d states 1 to 9 points more of the valence edge, in one made the lowest empty state another band's, and moved the d states' centre up by up to 0.4 eV and the anion's p down by up to 0.6 in the five where those were compared, while another choice of orbitals often changes a share by 10 to 60% of itself."}, "notes": ["Our DFT code projects the states on free atoms' orbitals, made orthogonal by Löwdin's method, and our own script averages over energy, so counts and shares are approximate.", "A shell's centre is the mean energy of the middle 80% of its filled states, over all its element's atoms, and its marks are the means around their 10% and 90% points. Its count includes its share of the bonds, so a formally empty shell has one too.", "What a shell has below the lowest energy that is counted, as in the 2s bands of N, O and F, is left out, so its count can be short.", "Energies are from the valence-band top, and states are counted down to −12 eV, or −17 for Tl 6s. A shell may have gaps between its marks, so its centre is a mean and needn't be a level. Weight in a distant band can pull a mark far out, and the centre too.", "The U lowers the filled states of the shell that it acts on and raises the empty ones, so these figures depend on its size.", "The shares of the highest filled and the lowest empty state are means over any states that are degenerate with them. Those within 0.3 eV can differ, since a flatter band nearby can outweigh that state.", "The rest of the states lies in shells that aren't named, such as most elements' outer s, or in no orbital, as between the atoms. Most metals' empty p shells aren't projected on, so their neighbours' counts and shares take in part of that weight.", "These states are calculated without spin–orbit coupling, which would split Tl 6p.", "The remaining notes are on the crystal's structure and ground state.", "In our tests on oxides of divalent Mn or Ni, the gap in r²SCAN with a U was mostly too narrow, by up to 1.8 eV.", "With spin–orbit coupling a gap in r²SCAN+U+rVV10 is usually too narrow, so it needn't be nearer the real one than the gap without.", "r²SCAN+U+rVV10 can choose the wrong magnetic order, or give one to a crystal that really has none."], "caution": "The crystal's structure or ground state is in some doubt; see the notes after the results.", "values": {"filled_shells": {"Tl 6s": {"electrons_per_atom": 2.0, "centre_eV": -3.39, "lower_mark_eV": -5.6, "upper_mark_eV": -1.4}, "Tl 6p": {"electrons_per_atom": 0.5, "centre_eV": -4.25, "lower_mark_eV": -8.6, "upper_mark_eV": -2.2}, "Mn 3d": {"electrons_per_atom": 5.2, "centre_eV": -1.93, "lower_mark_eV": -4.9, "upper_mark_eV": -0.1}, "H 1s": {"electrons_per_atom": 0.4, "centre_eV": -8.33, "lower_mark_eV": -9.7, "upper_mark_eV": -5.6}, "S 3p": {"electrons_per_atom": 1.2, "centre_eV": -7.21, "lower_mark_eV": -8.7, "upper_mark_eV": -5.3}, "O 2p": {"electrons_per_atom": 5.0, "centre_eV": -4.54, "lower_mark_eV": -8.5, "upper_mark_eV": -1.8}}, "shares_within_0.3_eV_of_the_valence_band_top_percent": {"Mn 3d": 62, "O 2p": 32, "Tl 6s": 1, "Tl 6p": 1, "the rest": 4}, "shares_within_0.3_eV_of_the_conduction_band_bottom_percent": {"Tl 6p": 77, "O 2p": 4, "H 1s": 4, "the rest": 14}, "shares_of_the_highest_filled_state_percent": {"Mn 3d": 60, "O 2p": 34, "Tl 6s": 1, "the rest": 4}, "shares_of_the_lowest_empty_state_percent": {"Tl 6p": 77, "H 1s": 4, "O 2p": 4, "Mn 3d": 1, "the rest": 15}, "other_spins_edge_below_the_valence_band_top_eV": 1.22, "other_spins_edge_above_the_conduction_band_bottom_eV": 0.0, "top_and_bottom_have_opposite_spins": true}, "structure": {"cell": {"a": 6.144, "b": 12.361, "c": 9.17, "beta": 106.44}, "sites": [["Tl", "4e", 0.3549, 0.1528, 0.6433], ["Mn", "2a", 0, 0, 0], ["H", "4e", 0.007, 0.694, 0.6509], ["H", "4e", 0.0698, 0.6016, 0.7759], ["H", "4e", 0.0964, 0.1258, 0.2598], ["H", "4e", 0.328, 0.0936, 0.2277], ["H", "4e", 0.335, 0.6517, 0.5229], ["H", "4e", 0.3564, 0.5631, 0.4065], ["S", "4e", 0.2623, 0.6297, 0.087], ["O", "4e", 0.0284, 0.1192, 0.8269], ["O", "4e", 0.0469, 0.6724, 0.1087], ["O", "4e", 0.1692, 0.1136, 0.1789], ["O", "4e", 0.2156, 0.5607, 0.9503], ["O", "4e", 0.3175, 0.5736, 0.5021], ["O", "4e", 0.383, 0.5637, 0.2215], ["O", "4e", 0.4111, 0.7214, 0.0735]], "relaxed_in": "r²SCAN+U+rVV10 (U = 1.7 eV on Mn)", "starting_structure": "a calculated one from the Materials Project"}, "ground_state": {"method": "r²SCAN+U+rVV10", "program": "our DFT code", "energy_above_hull_meV_per_atom": 0, "magnetic_order": "ferromagnetic", "kind_of_order_is_decided_in_this_method": false}, "notes_on_the_results": {"notes": ["The remaining notes are on the crystal's structure and ground state.", "The crystal's strongest bonds, judged by their lengths, formed layers before its relaxation, and now form a three-dimensional network.", "The magnetic order is undecided, since the lowest states are too close to rank with confidence.", "The ground state's band edges weren't searched for again with spin–orbit coupling, so its gap with that may be too wide."]}, "run_times": {"this_property": ["Our DFT code, r²SCAN+U+rVV10 single point with density of states (62 atoms, 45 k-points, 350-point k-mesh for the density of states, spin-polarised): 5.6 min on 16 vCPUs (AMD EPYC)."]}}